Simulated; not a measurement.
{"formula": "MnRhBi3", "space_group": "Cmmm", "property": "magnetic ground state among collinear orders", "method": {"name": "r²SCAN+rVV10", "program": "dft", "known_error": "On metals of V to Ni other than oxides and halides in our tests, it told rightly whether a magnet has a net moment or is an antiferromagnet in 82 of 96, made strong magnets' net moments 14% too large on average, and gave moments to 13 of 22 that have no magnetic order. Its competing phases and elements may have used one too. Put on one zero, their energies agreed within 0.13 meV per atom in nine of ten, but about one magnetic run in fifty ended in another state."}, "notes": ["The moments are spins alone, and a site's is that within a sphere whose radius is about 0.4 of its atom's shortest bond.", "A label such as Mn1 counts that element's sites, in the structure's order.", "The values with spin–orbit coupling rest on a further run, with no atom moved and the spins started along c. All the others leave it out.", "r²SCAN+rVV10 can give a metal moments that are too large, or that the real one lacks, and can choose the wrong order."], "caution": "Some of these results are doubtful; see the notes after them.", "structure": {"cell": {"a": 8.857, "b": 13.764, "c": 4.106}, "sites": [["Mn", "2a", 0, 0, 0], ["Mn", "2c", 0.5, 0, 0.5], ["Rh", "4g", 0.3011, 0, 0], ["Bi", "4i", 0, 0.3412, 0], ["Bi", "8q", 0.1918, 0.1219, 0.5]], "relaxed_in": "r²SCAN+rVV10", "starting_structure": "a calculated one from the Open Quantum Materials Database"}, "values": {"magnetic_order": "antiferromagnetic", "kind_of_order_is_decided_in_this_method": true, "net_moment_μB_per_formula_unit": 0.0, "site_moments_μB": {"Mn1": [4.21, -4.21], "Mn2": [3.96, -3.96], "Rh": [0.1, -0.1]}, "with_spin_orbit": {"sizes_of_spin_moments_μB": {"Mn": {"from": 3.99, "to": 4.22}}}, "without_it_on_the_same_k_points": {"sizes_of_spin_moments_μB": {"Mn": {"from": 3.95, "to": 4.21}}}, "list_of_orders": [{"order": "the ground state's order (spins opposed in all of the Mn1–Mn1 pairs at 4.10 Å, all of the Mn2–Mn2 pairs at 4.10 Å, half of the Mn1–Mn2 pairs at 4.91 Å and half at 7.14 Å)", "energy_meV_per_magnetic_atom": -17.8}, {"order": "spins opposed in none of the Mn1–Mn1 pairs at 4.10 Å, none of the Mn2–Mn2 pairs at 4.10 Å, half of the Mn1–Mn2 pairs at 4.91 Å and half at 7.14 Å", "energy_meV_per_magnetic_atom": -9.0}, {"order": "spins opposed in all of the Mn1–Mn1 pairs at 4.10 Å, none of the Mn2–Mn2 pairs at 4.10 Å, half of the Mn1–Mn2 pairs at 4.91 Å and half at 7.14 Å", "energy_meV_per_magnetic_atom": -7.3}, {"order": "parallel spins", "energy_meV_per_magnetic_atom": 0}]}, "ground_state": {"method": "r²SCAN+rVV10", "program": "dft", "energy_above_hull_meV_per_atom": 22}, "notes_on_the_results": {"notes": ["By their coarse meshes of k-points, the list's energies can be several meV off.", "Spins are opposed in all of the Mn1–Mn1 pairs at 4.11 Å and in all of the Mn2–Mn2 pairs at 4.11 Å. The spins form (001) layers 2.1 Å apart, two up and two down.", "This is the lowest state found from seven collinear starts. The list's distances and energies, per Mn, are from rougher runs with fewer k-points, on the structure relaxed from parallel spins. With the two compared states relaxed and with the full k-points, this state lies 25 meV per Mn below parallel spins. The list leaves out further states, from −5.9 up.", "In its magnetic order, a distortion shifts atoms by up to 0.03 Å, which is averaged out in the structure that is given."]}}